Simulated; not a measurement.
{"formula": "VOF3", "space_group": "P2_12_12_1", "property": "refractive index and optical absorption", "method": {"name": "r²SCAN+rVV10 by independent particles, moved to HSE06's gap, without excitons, local fields, phonons or spin–orbit coupling", "program": "dft", "known_error": "In our tests on 54 crystals with direct gaps over 1.2 eV, it missed the refractive index measured below the gap by 3% on average, while Abbe numbers were about a quarter too high, and absorption near the edge was often only half the measured."}, "notes": ["The onsets share the error of HSE06's gap. In our tests on 35 oxides of early transition metals to which it gave over 4 eV, HSE06's gap was always wider than the measured one, mostly an edge of absorption, by 1.0 eV on average.", "Coordinates of k are in the reciprocal axes of the conventional cell.", "The remaining notes are on the crystal's structure and ground state.", "In our tests on thirteen oxides of pentavalent V, the gap in r²SCAN was from 13% narrower than the measured one to 30% wider, and more often wider."], "caution": "The crystal's structure or ground state is in some doubt; see the notes after the results.", "structure": {"cell": {"a": 5.52, "b": 4.733, "c": 8.937}, "sites": [["V", "4a", 0.1809, 0.1014, 0.1095], ["O", "4a", 0.1378, 0.7408, 0.4973], ["F", "4a", 0.0956, 0.3832, 0.2349], ["F", "4a", 0.1223, 1.0527, 0.7334], ["F", "4a", 0.1095, 0.7975, 0.011]], "relaxed_in": "r²SCAN+rVV10", "starting_structure": "a calculated one from the Materials Project"}, "values": {"refractive_index_at_long_wavelengths": 1.91, "electronic_permittivity": 3.66, "refractive_index_at_589_nm": 1.97, "refractive_index_at_589_nm_by_polarisation": {"along a": 1.93, "along b": 1.96, "along c": 2.01}, "birefringence_at_long_wavelengths": 0.071, "birefringence_at_589_nm": 0.076, "abbe_number": 24, "onset_of_direct_absorption_at_1_per_μm_eV": 4.94, "onset_above_band_gap_eV": 0.01, "onset_of_direct_absorption_at_10_per_μm_eV": 5.06, "direct_absorption_at_589_nm_per_μm": 0, "efficiency_of_an_ideal_solar_cell_0.5_μm_thick_by_direct_absorption_percent": 0.0}, "ground_state": {"method": "r²SCAN+rVV10", "program": "dft", "energy_above_hull_meV_per_atom": 6, "magnetic_order": "none"}, "notes_on_the_results": {"notes": ["Every transition is moved up by 1.32 eV, which makes the least direct gap 4.94 eV, as in HSE06. That is also its band gap, to within 0.02 eV.", "The transition across r²SCAN+rVV10's least direct gap, at a point near k = (0, 0.12, 0), is weak: its Kane energy 2|p|²/m is 0.05 eV, as a mean over polarisations (0.13 along a, 0.00 along b and 0.00 along c). That is summed over the 2 transitions within about 0.03 eV of the lowest. The first transition at that point whose mean Kane energy is 1 eV or more lies 1.21 eV higher.", "Some polarisation reaches 1 per μm at 4.94 eV, and at 5.03 eV all of them do, a spread of 0.09 eV. By axis, it is first reached at 4.94 eV along a, 5.03 eV along b and 5.00 eV along c.", "Up to 12 eV, the mean ε₂, smoothed by 0.1 eV, has peaks of 12 at 6.2 eV, 4.3 at 8.3 eV and 4.1 at 9.4 eV.", "The remaining notes are on the crystal's structure and ground state.", "The crystal's relaxation moved far from the starting structure.", "The crystal's strongest bonds, judged by their lengths, formed chains before its relaxation, and now form a three-dimensional network.", "The crystal lies 6 meV per atom above another structure of this formula, one from our own calculations in space group P2_1/c."]}, "run_times": {"this_property": ["HSE06 single point with band energies (20 atoms, 24 k-points, bands at 7 k-points): 34 s on 16 vCPUs (AMD EPYC).", "r²SCAN+rVV10 single point with independent-particle optics (20 atoms, 90 k-points, 154 bands, k·p interpolation between the k-points): 89 s on 4 vCPUs (AMD EPYC).", "r²SCAN+rVV10 single point with independent-particle optics (20 atoms, 90 k-points, 1 k-point for the optics, 53 empty bands): 57 s on 4 vCPUs (AMD EPYC).", "Together these used 19 vCPU-minutes."]}}